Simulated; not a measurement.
{"formula": "Pd21Ge8", "space_group": "I4_1/a", "property": "surface energy and work function", "of": {"face": "(1 1 0)", "terminations": ["2 Pd, with Pd at 0.29 Å beneath it as cut", "Pd, with Ge at 0.34 Å beneath it as cut"]}, "method": {"name": "r²SCAN on a slab", "program": "dft", "known_error": "In our r²SCAN tests, work functions were 0.2 eV too low on average and up to 0.7 (37 faces of 16 crystals), and five elements' mean surface energies within 21% of measurement; compounds' are untested."}, "notes": ["The surface stress is rough: in our test on one face of a metal, it went from 0.8 to 1.9 N/m with the mesh and the thickness.", "The cut parts a slightly buckled plane of atoms, and a face that ends in the whole plane can have very different values.", "The cut breaks 27.8 Pd–Pd (2.71 to 3.20 Å) and 23.5 Pd–Ge (2.51 to 2.95 Å) bonds per nm², for the two new faces together.", "The slab's two sides differ, so its energy and stress are their means, and any pair of numbers is in the order of the terminations.", "The slab is bare and stoichiometric. A learned potential (PET-OMat) chose its cut and starting positions, from which r²SCAN relaxed it, with its middle held. A reconstruction may have been missed, and no other thickness was tried."], "structure": {"origin_choice": 2, "cell": {"a": 13.143, "c": 10.067}, "sites": [["Pd", "4a", 0, 0.25, 0.125], ["Pd", "16f", 0.0143, 0.03, 0.1359], ["Pd", "16f", 0.0533, 0.3394, 0.7281], ["Pd", "16f", 0.0821, 0.3575, 0.3462], ["Pd", "16f", 0.0911, 0.0032, 0.4274], ["Pd", "16f", 0.2023, 0.4724, 0.1384], ["Ge", "16f", 0.0958, 0.3737, 0.9713], ["Ge", "16f", 0.0968, 0.0468, 0.677]], "relaxed_in": "r²SCAN", "starting_structure": "a calculated one from the Materials Project", "slab": {"atoms": 116, "thickness_A": 18.6, "surface_cell": {"a": 10.07, "b": 10.57, "gamma": 61.6}}}, "values": {"mean_surface_energy_J_per_m2": 1.48, "work_function_eV": [4.68, 4.66], "mean_tensile_surface_stress_averaged_over_directions_N_per_m": 1.8, "outer_atoms_move_out_from_slab_middle_A": [{"Pd": {"least": -0.35, "greatest": -0.11}}, {"Pd": 0.01}]}, "ground_state": {"method": "r²SCAN", "program": "dft", "energy_above_hull_meV_per_atom": 0, "magnetic_order": "none"}, "notes_on_the_results": {"notes": ["Another cut of this face gives 1.45 J/m², as the mean of its two sides.", "Another cut of this face gives 1.53 J/m²."]}, "run_times": {"this_property": ["The learned potential PET-OMat, first guess at the structure, which DFT may not use (58 atoms): 12 s on 4 vCPUs (AMD EPYC).", "The learned potential PET-OMat, screening and relaxations of candidate slabs, 6 runs: from 10 s (at most 112 atoms) to 6.3 min (at most 118 atoms, 1 face) on 16 vCPUs, summing to 12 min.", "r²SCAN relaxation in a fixed cell, 2 runs (116 atoms, 16 k-points, cell with vacuum, 5 steps): 12 to 13 s each on one H100 GPU.", "r²SCAN relaxation in a fixed cell, 6 runs (116 atoms, cell with vacuum): from 4.8 min (12 k-points, 5 steps) to 12 min (16 k-points, 6 steps) on 16 vCPUs, summing to 45 min.", "r²SCAN single point, 2 runs: 11 s (58 atoms, 300 k-points) and 11 s (116 atoms, 36 k-points, cell with vacuum) on one H100 GPU.", "r²SCAN single point, 9 runs: from 4.4 min (116 atoms, 30 k-points, cell with vacuum) to 26 min (116 atoms, 36 k-points, cell with vacuum) on 16 vCPUs, summing to 98 min.", "Together these used 41 vCPU-hours and 47 s of an H100.", "These runs were for 8 cuts of its faces together."]}}